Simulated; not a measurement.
{"series": "exchange with a surface group, as the crystal changes (reaction: Ga(CH₃)₃(g) + H* → Ga(CH₃)₂* + CH₄(g); face: (111); cover of the other sites: H)", "what_changes": "the crystal", "about": "These values are gathered from the members' own records, and the series may have further members that aren't given here. A pair of members is compared in the methods that have both. The methods disagree on it if two put it in opposite orders, each by more than any stated margin, and it's otherwise too close to tell if one is within that margin. Signs are counted likewise. A percentage is null where the mean size is within the margin. Agreement between methods doesn't show that they're right.", "quantities": [{"quantity": "the barrier from the lowest earlier minimum on the surface to the saddle, in eV", "methods_and_checks": ["Plane-wave PAW DFT on slabs in the DFT code, with no zero-point terms. A learned potential proposed the structures, r²SCAN+rVV10 converged them, and any other method is a single point on those. This sort of step hasn't been checked against measurements. Where 17 of our saddles' energies from the gas were set against experiments, mostly for small molecules on silicon and metals, r²SCAN+rVV10 was off by 0.38 eV on average (70% of their mean size), and too low in 16. On the same structures the error was 0.30 eV (55%) in rev-vdW-DF2, 0.28 eV (51%) in RPBE. RPBE has no dispersion term, so can put a state that dispersion binds, as it does a large adsorbed molecule, far too high. The methods' agreement is therefore also counted without it. A value “on a cluster” is a hybrid's on the slab, corrected to the named method on a cluster that is cut from it, and so isn't independent of that hybrid's."], "members": [{"member": "Ge, at a surface Ge atom", "r²SCAN+rVV10": 0.93, "CCSD(T) on a cluster": 1.17, "HSE06-D3(BJ)": 0.99, "rev-vdW-DF2": 0.89, "RPBE": 1.12, "ωB97M-V": 1.25}, {"member": "Si, at a surface Si atom", "r²SCAN+rVV10": 1.11, "CCSD(T) on a cluster": 1.37, "HSE06-D3(BJ)": 1.17, "rev-vdW-DF2": 1.11, "RPBE": 1.39, "ωB97M-V": 1.44}], "agreement": {"margin": 0.03, "all methods but CCSD(T) on a cluster and RPBE": {"on_each_member's_sign": {"agree": 2, "disagree": 0}, "on_each_pair's_order": {"agree": 1, "disagree": 0}}, "all methods": {"on_each_member's_sign": {"agree": 2, "disagree": 0}, "on_each_pair's_order": {"agree": 1, "disagree": 0}}, "HSE06-D3(BJ) against r²SCAN+rVV10": {"on_each_member's_sign": {"agree": 2, "disagree": 0}, "on_each_pair's_order": {"agree": 1, "disagree": 0}, "mean_difference": 0.06, "mean_absolute_difference_as_percent_of_the_mean_size": 5.9, "mean_absolute_difference_in_changes_between_members_as_percent_of_their_mean_size": 0.0}, "rev-vdW-DF2 against r²SCAN+rVV10": {"on_each_member's_sign": {"agree": 2, "disagree": 0}, "on_each_pair's_order": {"agree": 1, "disagree": 0}, "mean_difference": -0.02, "mean_absolute_difference_as_percent_of_the_mean_size": 2.0, "mean_absolute_difference_in_changes_between_members_as_percent_of_their_mean_size": 22.2}, "ωB97M-V against r²SCAN+rVV10": {"on_each_member's_sign": {"agree": 2, "disagree": 0}, "on_each_pair's_order": {"agree": 1, "disagree": 0}, "mean_difference": 0.325, "mean_absolute_difference_as_percent_of_the_mean_size": 31.9, "mean_absolute_difference_in_changes_between_members_as_percent_of_their_mean_size": 5.6}, "CCSD(T) on a cluster against r²SCAN+rVV10": {"on_each_member's_sign": {"agree": 2, "disagree": 0}, "on_each_pair's_order": {"agree": 1, "disagree": 0}, "mean_difference": 0.25, "mean_absolute_difference_as_percent_of_the_mean_size": 24.5, "mean_absolute_difference_in_changes_between_members_as_percent_of_their_mean_size": 11.1}, "RPBE against r²SCAN+rVV10": {"on_each_member's_sign": {"agree": 2, "disagree": 0}, "on_each_pair's_order": {"agree": 1, "disagree": 0}, "mean_difference": 0.235, "mean_absolute_difference_as_percent_of_the_mean_size": 23.0, "mean_absolute_difference_in_changes_between_members_as_percent_of_their_mean_size": 50.0}}}, {"quantity": "the largest rise on the whole way from the reactants to the products, any desorption included, in eV", "methods_and_checks": ["Plane-wave PAW DFT on slabs in the DFT code, with no zero-point terms. A learned potential proposed the structures, r²SCAN+rVV10 converged them, and any other method is a single point on those. This sort of step hasn't been checked against measurements. Where 17 of our saddles' energies from the gas were set against experiments, mostly for small molecules on silicon and metals, r²SCAN+rVV10 was off by 0.38 eV on average (70% of their mean size), and too low in 16. On the same structures the error was 0.30 eV (55%) in rev-vdW-DF2, 0.28 eV (51%) in RPBE. RPBE has no dispersion term, so can put a state that dispersion binds, as it does a large adsorbed molecule, far too high. The methods' agreement is therefore also counted without it. A value “on a cluster” is a hybrid's on the slab, corrected to the named method on a cluster that is cut from it, and so isn't independent of that hybrid's."], "members": [{"member": "Ge, at a surface Ge atom", "r²SCAN+rVV10": 0.93, "CCSD(T) on a cluster": 1.17, "HSE06-D3(BJ)": 0.99, "rev-vdW-DF2": 0.89, "RPBE": 1.31, "ωB97M-V": 1.25}, {"member": "Si, at a surface Si atom", "r²SCAN+rVV10": 1.11, "CCSD(T) on a cluster": 1.37, "HSE06-D3(BJ)": 1.17, "rev-vdW-DF2": 1.11, "RPBE": 1.58, "ωB97M-V": 1.44}], "agreement": {"margin": 0.03, "all methods but CCSD(T) on a cluster and RPBE": {"on_each_member's_sign": {"agree": 2, "disagree": 0}, "on_each_pair's_order": {"agree": 1, "disagree": 0}}, "all methods": {"on_each_member's_sign": {"agree": 2, "disagree": 0}, "on_each_pair's_order": {"agree": 1, "disagree": 0}}, "HSE06-D3(BJ) against r²SCAN+rVV10": {"on_each_member's_sign": {"agree": 2, "disagree": 0}, "on_each_pair's_order": {"agree": 1, "disagree": 0}, "mean_difference": 0.06, "mean_absolute_difference_as_percent_of_the_mean_size": 5.9, "mean_absolute_difference_in_changes_between_members_as_percent_of_their_mean_size": 0.0}, "rev-vdW-DF2 against r²SCAN+rVV10": {"on_each_member's_sign": {"agree": 2, "disagree": 0}, "on_each_pair's_order": {"agree": 1, "disagree": 0}, "mean_difference": -0.02, "mean_absolute_difference_as_percent_of_the_mean_size": 2.0, "mean_absolute_difference_in_changes_between_members_as_percent_of_their_mean_size": 22.2}, "ωB97M-V against r²SCAN+rVV10": {"on_each_member's_sign": {"agree": 2, "disagree": 0}, "on_each_pair's_order": {"agree": 1, "disagree": 0}, "mean_difference": 0.325, "mean_absolute_difference_as_percent_of_the_mean_size": 31.9, "mean_absolute_difference_in_changes_between_members_as_percent_of_their_mean_size": 5.6}, "CCSD(T) on a cluster against r²SCAN+rVV10": {"on_each_member's_sign": {"agree": 2, "disagree": 0}, "on_each_pair's_order": {"agree": 1, "disagree": 0}, "mean_difference": 0.25, "mean_absolute_difference_as_percent_of_the_mean_size": 24.5, "mean_absolute_difference_in_changes_between_members_as_percent_of_their_mean_size": 11.1}, "RPBE against r²SCAN+rVV10": {"on_each_member's_sign": {"agree": 2, "disagree": 0}, "on_each_pair's_order": {"agree": 1, "disagree": 0}, "mean_difference": 0.425, "mean_absolute_difference_as_percent_of_the_mean_size": 41.7, "mean_absolute_difference_in_changes_between_members_as_percent_of_their_mean_size": 50.0}}}, {"quantity": "the saddle's energy from the gas, in eV", "methods_and_checks": ["Plane-wave PAW DFT on slabs in the DFT code, with no zero-point terms. A learned potential proposed the structures, r²SCAN+rVV10 converged them, and any other method is a single point on those. This sort of step hasn't been checked against measurements. Where 17 of our saddles' energies from the gas were set against experiments, mostly for small molecules on silicon and metals, r²SCAN+rVV10 was off by 0.38 eV on average (70% of their mean size), and too low in 16. On the same structures the error was 0.30 eV (55%) in rev-vdW-DF2, 0.28 eV (51%) in RPBE. RPBE has no dispersion term, so can put a state that dispersion binds, as it does a large adsorbed molecule, far too high. The methods' agreement is therefore also counted without it. A value “on a cluster” is a hybrid's on the slab, corrected to the named method on a cluster that is cut from it, and so isn't independent of that hybrid's."], "members": [{"member": "Ge, at a surface Ge atom", "r²SCAN+rVV10": 0.52, "CCSD(T) on a cluster": 0.74, "HSE06-D3(BJ)": 0.45, "rev-vdW-DF2": 0.51, "RPBE": 1.31, "ωB97M-V": 0.84}, {"member": "Si, at a surface Si atom", "r²SCAN+rVV10": 0.74, "CCSD(T) on a cluster": 0.95, "HSE06-D3(BJ)": 0.67, "rev-vdW-DF2": 0.74, "RPBE": 1.58, "ωB97M-V": 1.04}], "agreement": {"margin": 0.03, "all methods but CCSD(T) on a cluster and RPBE": {"on_each_member's_sign": {"agree": 2, "disagree": 0}, "on_each_pair's_order": {"agree": 1, "disagree": 0}}, "all methods": {"on_each_member's_sign": {"agree": 2, "disagree": 0}, "on_each_pair's_order": {"agree": 1, "disagree": 0}}, "HSE06-D3(BJ) against r²SCAN+rVV10": {"on_each_member's_sign": {"agree": 2, "disagree": 0}, "on_each_pair's_order": {"agree": 1, "disagree": 0}, "mean_difference": -0.07, "mean_absolute_difference_as_percent_of_the_mean_size": 11.1, "mean_absolute_difference_in_changes_between_members_as_percent_of_their_mean_size": 0.0}, "rev-vdW-DF2 against r²SCAN+rVV10": {"on_each_member's_sign": {"agree": 2, "disagree": 0}, "on_each_pair's_order": {"agree": 1, "disagree": 0}, "mean_difference": -0.005, "mean_absolute_difference_as_percent_of_the_mean_size": 0.8, "mean_absolute_difference_in_changes_between_members_as_percent_of_their_mean_size": 4.5}, "ωB97M-V against r²SCAN+rVV10": {"on_each_member's_sign": {"agree": 2, "disagree": 0}, "on_each_pair's_order": {"agree": 1, "disagree": 0}, "mean_difference": 0.31, "mean_absolute_difference_as_percent_of_the_mean_size": 49.2, "mean_absolute_difference_in_changes_between_members_as_percent_of_their_mean_size": 9.1}, "CCSD(T) on a cluster against r²SCAN+rVV10": {"on_each_member's_sign": {"agree": 2, "disagree": 0}, "on_each_pair's_order": {"agree": 1, "disagree": 0}, "mean_difference": 0.215, "mean_absolute_difference_as_percent_of_the_mean_size": 34.1, "mean_absolute_difference_in_changes_between_members_as_percent_of_their_mean_size": 4.5}, "RPBE against r²SCAN+rVV10": {"on_each_member's_sign": {"agree": 2, "disagree": 0}, "on_each_pair's_order": {"agree": 1, "disagree": 0}, "mean_difference": 0.815, "mean_absolute_difference_as_percent_of_the_mean_size": 129.4, "mean_absolute_difference_in_changes_between_members_as_percent_of_their_mean_size": 22.7}}}, {"quantity": "the adsorption energy, in eV", "methods_and_checks": ["Plane-wave PAW DFT on slabs in the DFT code, with no zero-point terms. A learned potential proposed the structures, r²SCAN+rVV10 converged them, and any other method is a single point on those. This sort of step hasn't been checked against measurements. Where 17 of our saddles' energies from the gas were set against experiments, mostly for small molecules on silicon and metals, r²SCAN+rVV10 was off by 0.38 eV on average (70% of their mean size), and too low in 16. On the same structures the error was 0.30 eV (55%) in rev-vdW-DF2, 0.28 eV (51%) in RPBE. RPBE has no dispersion term, so can put a state that dispersion binds, as it does a large adsorbed molecule, far too high. The methods' agreement is therefore also counted without it. A value “on a cluster” is a hybrid's on the slab, corrected to the named method on a cluster that is cut from it, and so isn't independent of that hybrid's."], "members": [{"member": "Ge, at a surface Ge atom", "r²SCAN+rVV10": -0.41, "CCSD(T) on a cluster": -0.43, "HSE06-D3(BJ)": -0.54, "rev-vdW-DF2": -0.38, "RPBE": 0.19, "ωB97M-V": -0.41}, {"member": "Si, at a surface Si atom", "r²SCAN+rVV10": -0.37, "CCSD(T) on a cluster": -0.42, "HSE06-D3(BJ)": -0.5, "rev-vdW-DF2": -0.38, "RPBE": 0.19, "ωB97M-V": -0.4}], "agreement": {"margin": 0.03, "all methods but CCSD(T) on a cluster and RPBE": {"on_each_member's_sign": {"agree": 2, "disagree": 0}, "on_each_pair's_order": {"agree": 0, "disagree": 0, "too_close_to_tell": 1}}, "all methods": {"on_each_member's_sign": {"agree": 0, "disagree": 2}, "on_each_pair's_order": {"agree": 0, "disagree": 0, "too_close_to_tell": 1}}, "HSE06-D3(BJ) against r²SCAN+rVV10": {"on_each_member's_sign": {"agree": 2, "disagree": 0}, "on_each_pair's_order": {"agree": 1, "disagree": 0}, "mean_difference": -0.13, "mean_absolute_difference_as_percent_of_the_mean_size": 33.3, "mean_absolute_difference_in_changes_between_members_as_percent_of_their_mean_size": 0.0}, "rev-vdW-DF2 against r²SCAN+rVV10": {"on_each_member's_sign": {"agree": 2, "disagree": 0}, "on_each_pair's_order": {"agree": 0, "disagree": 0, "too_close_to_tell": 1}, "mean_difference": 0.01, "mean_absolute_difference_as_percent_of_the_mean_size": 5.1, "mean_absolute_difference_in_changes_between_members_as_percent_of_their_mean_size": 100.0}, "ωB97M-V against r²SCAN+rVV10": {"on_each_member's_sign": {"agree": 2, "disagree": 0}, "on_each_pair's_order": {"agree": 0, "disagree": 0, "too_close_to_tell": 1}, "mean_difference": -0.015, "mean_absolute_difference_as_percent_of_the_mean_size": 3.8, "mean_absolute_difference_in_changes_between_members_as_percent_of_their_mean_size": 75.0}, "CCSD(T) on a cluster against r²SCAN+rVV10": {"on_each_member's_sign": {"agree": 2, "disagree": 0}, "on_each_pair's_order": {"agree": 0, "disagree": 0, "too_close_to_tell": 1}, "mean_difference": -0.035, "mean_absolute_difference_as_percent_of_the_mean_size": 9.0, "mean_absolute_difference_in_changes_between_members_as_percent_of_their_mean_size": 75.0}, "RPBE against r²SCAN+rVV10": {"on_each_member's_sign": {"agree": 0, "disagree": 2}, "on_each_pair's_order": {"agree": 0, "disagree": 0, "too_close_to_tell": 1}, "mean_difference": 0.58, "mean_absolute_difference_as_percent_of_the_mean_size": 148.7, "mean_absolute_difference_in_changes_between_members_as_percent_of_their_mean_size": 100.0}}}, {"quantity": "the reaction energy, in eV", "methods_and_checks": ["Plane-wave PAW DFT on slabs in the DFT code, with no zero-point terms. A learned potential proposed the structures, r²SCAN+rVV10 converged them, and any other method is a single point on those. This sort of step hasn't been checked against measurements. Where 17 of our saddles' energies from the gas were set against experiments, mostly for small molecules on silicon and metals, r²SCAN+rVV10 was off by 0.38 eV on average (70% of their mean size), and too low in 16. On the same structures the error was 0.30 eV (55%) in rev-vdW-DF2, 0.28 eV (51%) in RPBE. RPBE has no dispersion term, so can put a state that dispersion binds, as it does a large adsorbed molecule, far too high. The methods' agreement is therefore also counted without it. A value “on a cluster” is a hybrid's on the slab, corrected to the named method on a cluster that is cut from it, and so isn't independent of that hybrid's."], "members": [{"member": "Ge, at a surface Ge atom", "r²SCAN+rVV10": -1.11, "CCSD(T) on a cluster": -1.13, "HSE06-D3(BJ)": -1.26, "rev-vdW-DF2": -1.13, "RPBE": -0.79, "ωB97M-V": -1.07}, {"member": "Si, at a surface Si atom", "r²SCAN+rVV10": -0.92, "CCSD(T) on a cluster": -0.93, "HSE06-D3(BJ)": -1.08, "rev-vdW-DF2": -0.93, "RPBE": -0.58, "ωB97M-V": -0.88}], "agreement": {"margin": 0.03, "all methods but CCSD(T) on a cluster and RPBE": {"on_each_member's_sign": {"agree": 2, "disagree": 0}, "on_each_pair's_order": {"agree": 1, "disagree": 0}}, "all methods": {"on_each_member's_sign": {"agree": 2, "disagree": 0}, "on_each_pair's_order": {"agree": 1, "disagree": 0}}, "HSE06-D3(BJ) against r²SCAN+rVV10": {"on_each_member's_sign": {"agree": 2, "disagree": 0}, "on_each_pair's_order": {"agree": 1, "disagree": 0}, "mean_difference": -0.155, "mean_absolute_difference_as_percent_of_the_mean_size": 15.3, "mean_absolute_difference_in_changes_between_members_as_percent_of_their_mean_size": 5.3}, "rev-vdW-DF2 against r²SCAN+rVV10": {"on_each_member's_sign": {"agree": 2, "disagree": 0}, "on_each_pair's_order": {"agree": 1, "disagree": 0}, "mean_difference": -0.015, "mean_absolute_difference_as_percent_of_the_mean_size": 1.5, "mean_absolute_difference_in_changes_between_members_as_percent_of_their_mean_size": 5.3}, "ωB97M-V against r²SCAN+rVV10": {"on_each_member's_sign": {"agree": 2, "disagree": 0}, "on_each_pair's_order": {"agree": 1, "disagree": 0}, "mean_difference": 0.04, "mean_absolute_difference_as_percent_of_the_mean_size": 3.9, "mean_absolute_difference_in_changes_between_members_as_percent_of_their_mean_size": 0.0}, "CCSD(T) on a cluster against r²SCAN+rVV10": {"on_each_member's_sign": {"agree": 2, "disagree": 0}, "on_each_pair's_order": {"agree": 1, "disagree": 0}, "mean_difference": -0.015, "mean_absolute_difference_as_percent_of_the_mean_size": 1.5, "mean_absolute_difference_in_changes_between_members_as_percent_of_their_mean_size": 5.3}, "RPBE against r²SCAN+rVV10": {"on_each_member's_sign": {"agree": 2, "disagree": 0}, "on_each_pair's_order": {"agree": 1, "disagree": 0}, "mean_difference": 0.33, "mean_absolute_difference_as_percent_of_the_mean_size": 32.5, "mean_absolute_difference_in_changes_between_members_as_percent_of_their_mean_size": 10.5}}}]}